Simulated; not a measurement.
{"film": "amorphous In–Zn oxide (In:Zn = 2:1)", "defect": "an oxygen vacancy", "series": "Oxygen vacancies in amorphous In–Zn oxide (In:Zn = 2:1), from site to site", "method": "Plane-wave PAW DFT in our DFT code, at the one k-point (¼, ¼, ¼) and at the film's own fixed lattice. r²SCAN found the structures, with the middle of a smooth cutoff at 330 eV in the searches and then at 540 eV. HSE06, DD-PBE0 and HISS are single points at those structures, at 510 eV. DD-PBE0 has 1/ε∞ = 0.246 of exact exchange, by the film's calculated ε∞, and HISS is a double range-separated hybrid. An even number of electrons was relaxed without spin, and then tested for a lower magnetic state in r²SCAN, but in the hybrids only at saddles with a narrow gap. \"HSE06, relaxed\" is no single point, but has each structure converged again in HSE06. At each charge DFT relaxed starting structures about the site, and for a full shell that stayed there a learned potential proposed more. The lowest form at the site was taken, which needn't be the lowest in the cell. Where hops were searched, it then settled, step by step, into any lower minimum that it reaches with its electrons kept, either over less than 0.2 eV or, if that minimum is no hop away, by a way no higher than its lowest hop. Values are for the settled form unless they say otherwise. A vacancy lies at that O site of the perfect film which is left over when all O are matched to those by the least movement, so it can move while trapped electrons stay on some of the same metals. An ionised one often settles at another site, and its main level then includes that move. Annealing, which wasn't done, would let an ionised one find lower sites and the glass close up further about it, and so raise its levels. A formation energy has the Fermi level at the conduction edge, counts O from ½O₂ and H from ½H₂ at rest, and has Kumagai and Oba's correction for a charge's images. A level (q/q′) is the Fermi level at which those charges tie. Levels are counted from the same method's conduction edge in the perfect cell, with its atoms at rest, so a negative one is in the gap and a positive one in the band. That edge is at Γ, from a 2×2×2 mesh. Electrons that spread over more than a quarter of the atoms are the band's, and give no value. Atoms' shares and charges, lengths and harmonic wavenumbers are r²SCAN's. A free energy adds the ideal gas and three modes for each atom that comes or goes, and no other change in the film's vibrations or edges. To see whether the glass itself had relaxed, each full shell's form was undone, with any missing O put back in the best of up to 25 holes. A form one hop away wasn't, and may include such a gain. It's the end of one of the lowest few hops, and others may end lower. In, Ga and Zn count as bonded to O within 2.65, 2.35 and 2.5 Å, and to H within 2.45, 2.2 and 2.25. A bond to O is broken or made if it passes that by 0.15 Å on both sides. Coordinates are in Å from the O, the vacant site, the H or the middle of two H.", "film's_making": "The film is modelled by 8 cubic, periodic and stoichiometric cells of 168 atoms, with no surface and no hydrogen of their own. A learned potential cooled each from a melt, at 30 K/ps from 1,900 to 700 K, at no pressure. Most compositions were cooled more slowly, but those like this one then tend to crystallise. r²SCAN relaxed the cells to zero pressure, though a cube keeps a shear stress of about 1 GPa, and aged them: it put a vacancy (neutral, and +2) or a proton at each O, or a hydride beside each metal atom, relaxed, undid that and relaxed again, and kept any form that was over 0.04 eV lower with no O–O or metal–metal bond. A wider search can still find lower ones. A sputtered or ALD film isn't made so, and its structure may differ.", "known_errors": "At 34 sites r²SCAN's search was repeated with twice the effort and another seed. Of their 60 forms, 49 kept their energy within 0.05 eV. Seven came out lower, by up to 0.4 eV (about 30% of r²SCAN's gap), and four higher, by up to 0.75. Forms in five compositions were relaxed again in cells eight times as large, in r²SCAN at the lower cutoff and with no new search. Some bare vacancies then gave their electrons to the band, and fell by 0.4 to 1.5 eV (30% of r²SCAN's gap or more), so the small cell can hold forms that a film wouldn't. They were all three neutral ones whose filled level lay within 0.3 eV of the conduction edge, three of 13 from there to 0.7, and seven of nine at +1 within 0.6, but none of 13 deeper forms. With electrons kept at the defect, 39 levels moved by 0.05 eV (root mean square; 4% of that gap), and 81 formation energies by 0.06, but 20 others, in which more than five atoms move over 0.5 Å, by 0.18 (15%). At the same structures, 16 r²SCAN levels differed in VASP by 0.04 eV, and 40 formation energies by 0.07 (root mean squares; 3 and 5% of the gap). From each method's conduction edge, 29 levels lay on average 0.57 eV higher in r²SCAN than in the RPA with G₀W₀'s edge, and 0.40 higher in HSE06 (19 and 14% of G₀W₀'s gap). DD-PBE0's and HISS's differed from the RPA's by 2 and 5% of it (root mean squares), though their gaps are 17% wider. Where the ionised vacancy barely stays at its site, how far it settles depends on the search. ", "lab_check": "We found no measured thermodynamic level or formation energy of this defect in an amorphous film, so those and their trends with composition are unchecked. In crystalline ZnO, each method makes the vacancy deep, with no stable +1 charge, as is observed. Its filled level's depth there was 32% (1.0 eV) less than its absorption peak's energy in HSE06, which misses our bar of 0.8 eV, and 9 to 11% less in DD-PBE0 and HISS. With no bar set, 53 neutral vacancies' filled levels in amorphous InGaZnO₄ were compared with the mean optical depths of states in two sorts of transistor, which were put down to vacancies only by comparison with DFT. On average HSE06's were 17 and 31% too shallow, DD-PBE0's 36 and 13% too deep, and HISS's within 15%. HSE06's gap of amorphous InGaZnO₄ is 21% under measured ones, and DD-PBE0's and HISS's are 8 to 9% over.", "cell": {"atoms": "In48 Zn24 O96", "side_Å": 13.08, "film's_density_g/cm³": 6.48}, "site": "cell 8, site 73 (InZn3), an O that was chosen at random, apart from its cell's others", "that_O_in_the_perfect_film": {"its_metals_(and_how_many_O_each_has)": "Zn at 1.93 Å (4 O), Zn at 1.93 Å (4 O), Zn at 2.02 Å (4 O), In at 2.27 Å (5 O)", "Bader_charge_e": -1.27, "electron's_potential_energy_over_the_mean_at_O_eV": 0.09, "atoms_within_3.5_Å_xyz": "O 0.00 0.00 0.00; Zn -1.71 0.09 -0.89; Zn 0.65 1.61 -0.84; Zn -0.09 -0.97 1.77; In 0.76 -1.86 -1.06; O -0.65 -0.92 -2.38; O 0.90 -2.34 0.92; O 1.08 2.68 0.84; O 1.80 0.92 -2.33; O 1.14 0.02 2.90; O -3.07 0.62 0.52; O -1.75 -1.04 2.73; In 2.39 1.46 1.94; O -2.39 1.50 -2.03"}, "cell's_gap_eV": {"r²SCAN": 0.83, "HSE06": 1.89, "DD-PBE0": 2.54, "HISS": 2.77, "HSE06, relaxed": 1.99}, "calculated_static_permittivity_in_the_correction": 14.2, "charges": [{"charge": "+2", "starting_structures": "26, of which 2 went to another place or bonding", "has_settled_at_another_O_site": {"its_metals_(and_how_many_O_each_has)": "Zn at 1.96 Å (5 O), In at 2.12 Å (6 O), In at 2.17 Å (6 O), In at 2.42 Å (6 O)", "Bader_charge_e": -1.29, "electron's_potential_energy_over_the_mean_at_O_eV": 0.38}, "from_the_chosen_site_Å": 4.41, "film's_change": {"furthest_move": "O by 2.64 Å", "move_over_0.5_Å": "3 O and 1 In", "bonds_broken": "5 In–O and 1 Zn–O", "bonds_made": "2 In–O and 3 Zn–O"}, "atoms_within_3.5_Å_xyz": "O 1.07 1.34 0.07; In -0.33 -1.78 -1.32; Zn -1.73 -0.27 1.40; In 0.42 1.25 -1.83; O -0.06 -0.25 2.49; In 1.53 -1.29 1.69; O 0.52 -2.59 0.31; O -2.27 -1.39 -0.14; O -1.23 -0.09 -2.38; O 1.21 -0.75 -2.54; O 3.00 -0.82 0.11; Zn 0.54 2.88 1.14", "formation_energy_eV": {"r²SCAN": 1.96, "HSE06": 2.08, "DD-PBE0": 2.67, "HISS": 3.14, "HSE06, relaxed": 2.1}, "of_which_the_images'_correction_in_r²SCAN_eV": 0.35, "a_lower_form_one_hop_away": {"hop": "the vacancy moves", "barrier_in_r²SCAN_eV": 0.25, "formation_energy_eV": {"r²SCAN": 1.47, "HSE06": 1.65, "DD-PBE0": 2.23, "HISS": 2.77, "HSE06, relaxed": 1.71}}, "formation_energy_at_the_chosen_site,_before_it_settles_eV": {"r²SCAN": 2.2, "HSE06": 2.29, "DD-PBE0": 2.88, "HISS": 3.34, "HSE06, relaxed": 2.35}}, {"charge": "+1", "starting_structures": "4, of which 1 gave electrons to the conduction band", "trapped_electrons": {"of_the_highest_filled_level": "In with 3 O has 30% (and gains 0.56 e), Zn with 3 O has 9% (and gains 0.13 e)", "closest_of_those_metals": "In–Zn at 3.32 Å, against 3.09 in the perfect film"}, "film's_change": {"furthest_move": "O by 2.06 Å", "move_over_0.5_Å": "3 O, 1 In and 1 Zn", "bonds_broken": "5 In–O", "bonds_made": "2 In–O and 2 Zn–O"}, "trapped_electrons'_Kohn–Sham_level_eV": {"r²SCAN": -0.77, "HSE06": -1.35, "DD-PBE0": -1.98, "HISS": -1.95, "HSE06, relaxed": -1.27}, "formation_energy_eV": {"r²SCAN": 4.03, "HSE06": 4.13, "DD-PBE0": 4.42, "HISS": 5.04, "HSE06, relaxed": 4.13}, "of_which_the_images'_correction_in_r²SCAN_eV": 0.1}, {"charge": "0", "starting_structures": "72, of which 53 gave electrons to the conduction band and 5 went to another place or bonding", "trapped_electrons": {"of_the_highest_filled_level": "In with 3 O has 24% (and gains 0.84 e), Zn with 3 O has 15% (and gains 0.29 e)", "closest_of_those_metals": "In–Zn at 2.76 Å, against 3.09 in the perfect film"}, "film's_change": {"furthest_move": "O by 2.12 Å", "move_over_0.5_Å": "3 O, 1 In and 1 Zn", "bonds_broken": "5 In–O", "bonds_made": "1 In–O and 3 Zn–O"}, "atoms_within_3.5_Å_xyz": "O -0.17 -0.30 -1.76; Zn 0.55 1.47 -1.09; In 0.84 -1.92 -0.72; Zn -0.08 -1.36 1.82; Zn -2.07 -0.27 -1.07; O 0.92 2.43 0.64; O 1.00 0.05 2.72; O -3.03 0.57 0.49; O 2.00 1.02 -2.40; In 2.34 1.41 1.86; O -1.79 -1.07 2.70", "trapped_electrons'_Kohn–Sham_level_eV": {"r²SCAN": -0.61, "HSE06": -1.18, "DD-PBE0": -1.81, "HISS": -1.69, "HSE06, relaxed": -1.25}, "formation_energy_eV": {"r²SCAN": 3.66, "HSE06": 3.52, "DD-PBE0": 3.52, "HISS": 4.1, "HSE06, relaxed": 3.51}}], "level_(+2/0)_from_the_conduction_edge_eV": {"r²SCAN": 0.85, "HSE06": 0.72, "DD-PBE0": 0.43, "HISS": 0.48, "HSE06, relaxed": 0.7}, "that_level_with_the_lower_forms_one_hop_away_eV": {"r²SCAN": 1.1, "HSE06": 0.94, "DD-PBE0": 0.64, "HISS": 0.67, "HSE06, relaxed": 0.9}, "stable_charge_at_the_conduction_edge,_before_any_hop": {"r²SCAN": "+2", "HSE06": "+2", "DD-PBE0": "+2", "HISS": "+2", "HSE06, relaxed": "+2"}, "those_methods_agree_on_it": true, "levels_with_every_charge_at_the_chosen_site_eV": {"(+2/0)": {"r²SCAN": 0.73, "HSE06": 0.61, "DD-PBE0": 0.32, "HISS": 0.38, "HSE06, relaxed": 0.58}, "(+2/+1)": {"r²SCAN": 1.83, "HSE06": 1.83, "DD-PBE0": 1.54, "HISS": 1.7, "HSE06, relaxed": 1.78}, "(+1/0)": {"r²SCAN": -0.36, "HSE06": -0.6, "DD-PBE0": -0.9, "HISS": -0.94, "HSE06, relaxed": -0.62}}, "correlation_energy_U_there,_the_second_electron's_level_less_the_first's_eV": {"r²SCAN": -2.2, "HSE06": -2.44, "DD-PBE0": -2.44, "HISS": -2.63, "HSE06, relaxed": -2.41}, "repeats": [{"method": "Exact exchange with RPA correlation in our DFT code, on r²SCAN's orbitals, with a screening cutoff of 200 eV and at the same k-point and structures. The program warns of so coarse a mesh, but in one InGaZnO₄ cell a 2×2×2 one moved a level and two barriers by under 0.01 eV (about 1% of a barrier). The gap and the edge are G₀W₀'s, on r²SCAN, with a 2×2×2 mesh and a screening cutoff of 100 eV, and the images' correction is r²SCAN's.", "cell's_gap_eV": 2.19, "level_(+2/0)_from_the_conduction_edge_eV": 0.39}], "notes": ["At charge +2, it settled further once its search was pooled with another in this cell.", "At charge 0, the first starts gave no form, so further ones moved metals or an O by 1 to 3 Å, and how fast this one arises is unknown.", "At charge 0, a start in which the vacancy went to another site lay 0.4 eV lower in the search.", "At charge 0, the film doesn't go back once the defect is undone, but in r²SCAN stays 0.58 eV over where it began."], "note_on_the_runs": "A run of rough relaxations has up to four, with the time of all and the steps of the longest.", "run_times": ["rough r²SCAN relaxations of a search, in our DFT code, 40 runs (167 to 168 atoms): 63 to 918 s each on 4 vCPUs (AMD EPYC, Intel Xeon).", "relaxations with a learned potential, and not DFT, 2 runs (167 atoms): 7 to 8 s each on one shared H100.", "rough r²SCAN relaxations of a search, in our DFT code, 7 runs (167 to 168 atoms): 64 to 889 s each on 8 vCPUs (AMD EPYC, Intel Xeon).", "r²SCAN relaxation and single point, in our DFT code, 6 runs (167 to 168 atoms): 152 to 422 s each on 8 vCPUs (AMD EPYC, AMD EPYC 9755, Intel Xeon).", "single points in HSE06, DD-PBE0, HISS, with the search for lower states, in our DFT code, 3 runs (167 atoms): 38 to 151 s each on one H100.", "HSE06 relaxation and single point, in our DFT code, 4 runs (167 atoms): 22 to 61 s each on one H100.", "single points in HSE06, DD-PBE0, HISS, with the search for lower states, in our DFT code, 2 runs (167 to 168 atoms): 44 to 52 s each on one H200.", "the molecule O₂ in each method, in our DFT code (2 atoms): 246 s on 8 vCPUs (AMD EPYC).", "r²SCAN force constants by finite differences, in our DFT code (168 atoms): 249 s on 8 vCPUs (AMD EPYC).", "single point with r²SCAN, then GW, in our DFT code (168 atoms): 41 s on one H100.", "single point with r²SCAN, then the RPA, in our DFT code, 2 runs (167 atoms): 100 to 107 s each on one H100.", "HSE06 relaxation and single point, in our DFT code (168 atoms): 20 s on one H200.", "single points in r²SCAN, HSE06, DD-PBE0, HISS, with the search for lower states, in our DFT code (168 atoms): 125 s on one H200.", "single points in HSE06, with the search for lower states, in our DFT code (168 atoms): 38 s on one H200."]}